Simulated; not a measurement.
{"formula": "LiRuO2", "space_group": "Pnnm", "property": "optical response and colour of a metal", "method": {"name": "r²SCAN", "program": "dft", "known_error": "In our tests on 21 metals, its reflectance near 633 nm missed the measured one by 4 percentage points in the median, but by 19 to 28 in copper, TiN and AuAl₂, and in an earlier test by 38 in VN."}, "notes": ["The spectrum is that of independent particles, without local fields or spin–orbit coupling. The free electrons' damping isn't calculated, but taken as 0.1 eV. The transitions between bands are smeared by 0.1 eV, and their lifetimes, which would smooth peaks and dips, are left out.", "A reflectance is a flat surface's at normal incidence, and the colour is that of its mirror reflection in daylight. They and ε are means over polarisations. The film is free-standing and has that mean ε, and the sunlight is AM1.5G. The sphere is far smaller than the wavelength, and a value for a range is a mean over photon energy.", "These are the figures of the magnetic order that is given, and can change much with that order. The plasma energy and colour can be far off if the moments are false.", "The lowest plasmon is taken as the first energy at which ε₁ rises through zero with an ε₂ under 2, or under 5 if that zero is sharp. The strongest peak of energy loss can lie far higher. Over 8 eV ε₁ often grazes zero, so the plasmon can be many eV wide, and another zero could have counted. Its energy hasn't been tested against measurement.", "The remaining notes are on the crystal's structure and ground state.", "Without a U, r²SCAN can turn an insulating oxide or halide with moments into a metal.", "r²SCAN can give a metal moments that are too large, or that the real one lacks, and can choose the wrong order."], "caution": "The crystal's structure or ground state is in some doubt; see the notes after the results.", "values": {"unscreened_plasma_energy_of_free_electrons_eV": 3.73, "least_unscreened_plasma_energy_over_polarisations_eV": 2.27, "polarisation_of_plasmon_and_onset": "along c", "lowest_plasmon_eV": 9.93, "interband_onset_eV": null, "reflectance_percent": {"450 nm": 40, "550 nm": 45, "633 nm": 50, "650 nm": 50}, "permittivity_at_633_nm": {"ε1": 5.0, "ε2": 9.4}, "interband_ε2": {"0.5 eV": 18, "0.75 eV": 18, "1 eV": 8.6, "1.25 eV": 6.0, "1.5 eV": 7.0, "2 eV": 9.6, "3 eV": 5.2, "5 eV": 2.9}, "colour_CIELAB": {"L*": 73, "a*": 4, "b*": 8, "C*": 9}, "sunlight_absorbed_by_an_opaque_piece_percent": 52, "daylight_through_a_10_nm_film_percent": 41, "width_of_hyperbolic_range_eV": 0.85, "absorption_of_a_small_sphere_in_water_um2_per_um3": {"400 to 700 nm": 30, "700 to 1350 nm": 5.2}, "mean_interband_ε2_from_800_to_2500_nm": 12}, "structure": {"cell": {"a": 4.978, "b": 5.083, "c": 2.743}, "sites": [["Li", "2a", 0, 0, 0], ["Ru", "2c", 0, 0.5, 0], ["O", "4g", 0.3297, 0.2516, 0]], "relaxed_in": "r²SCAN", "starting_structure": "a calculated one from the Materials Project"}, "ground_state": {"method": "r²SCAN", "program": "dft", "energy_above_hull_meV_per_atom": 93, "magnetic_order": "ferromagnetic", "kind_of_order_is_decided_in_this_method": false}, "notes_on_the_results": {"notes": ["The free electrons' plasma energy is 3.73 eV (2.3 along a, 2.5 along b and 5.5 along c). The plasmon is given for light polarised along c, where the crystal conducts best. That polarisation's ε₁ first rises through zero at 2.83 eV, but with an ε₂ of 2.8 that is too damped to count as a plasmon. With such a loss a zero counts only if its width is under a fifth of its energy, and this one's width is 2.09 eV. The lowest zero that is sharp, or has little loss, is the plasmon at 9.93 eV.", "Up to 8 eV, the mean ε₂ of the transitions between bands has local peaks of 24 at 0.6 eV, 10 at 2.1 eV and 7.7 at 6.3 eV. For light polarised along c, the ε₂ of the transitions between bands is already over 1 at 0.3 eV, the lowest energy that is looked at, so no onset is given. A clear window, in which it stays under 1 just above the plasmon, is looked for only where the plasmon lies under 5 eV.", "At 633 nm, by axis, ε is 9.2 + 12i along a, 11 + 13i along b and −5.4 + 3.2i along c. Depending on the polarisation, it reflects 40% along a, 41% along b and 69% along c, a contrast of 30 points by the unrounded values.", "Between 0.5 and 5 eV, a small sphere of it in water absorbs with its most prominent peak at 3.27 eV, where its cross-section for each volume is 40 μm² per μm³ and ε is −0.49 + 4.9i for the polarisation that absorbs most. The sphere's plasmon needs ε₁ near −3.5 and a small ε₂.", "From 1.01 eV to 1.86 eV the crystal is hyperbolic: ε₁ is negative for one polarisation and positive for another, and in both larger in size than ε₂. The loss matters least at 1.20 eV, where ε is 8.2 + 7.0i along a, 9.9 + 5.3i along b and −26 + 8.1i along c. Its lower end is set by the positive ε₁, and just beyond it ε is 5.6 + 5.8i along b. Its upper end is set by the positive ε₁, and just beyond it ε is 11 + 12i along b.", "The remaining notes are on the crystal's structure and ground state.", "The magnetic order is undecided, since the lowest states are too close to rank with confidence."]}, "run_times": {"this_property": ["r²SCAN single point with independent-particle optics (8 atoms, 1,274 k-points, 36 empty bands, spin-polarised): 5.3 min on 16 vCPUs (AMD EPYC)."]}}